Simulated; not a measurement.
{"formula": "Ca8N4Se", "space_group": "F-43m", "property": "lattice thermal conductivity", "of": {"temperature_K": 300}, "method": {"name": "the phonons' Boltzmann equation with three-phonon, four-phonon and isotope scattering, and wave-like tunnelling between branches, on forces from r²SCAN", "program": "The DFT code, phono3py 4.13 and FourPhonon 1.3, with our own scripts for the force constants", "known_error": "In our test of r²SCAN near 300 K on 7 crystals with such strongly damped phonons, it was typically a factor of 1.4 from the measured value, and mostly too low."}, "notes": ["The crystal is taken as perfectly ordered, and any mixing of its elements on one kind of site, as in a solid solution, would usually lower the conductivity, and greatly if their masses differ widely.", "The conductivity is a mean over directions, for the perfect lattice as it is at 0 K, whether or not that survives to this temperature.", "The force constants were fitted to the forces in 60 randomly displaced supercells, with Born charges found by perturbation theory with r²SCAN.", "The strongest bonds set the cubic forces' share, which says little of a loosely held atom.", "The carriers' medians are weighted by the heat that each mode carries, and that of the free path needn't be the product of the other two. These medians follow whichever modes still carry the heat, so more scattering can raise them.", "Branches are counted from the lowest at each wavevector.", "The phonons' mesh has 729 wavevectors, and a listed mode's share of the heat is that of all its equivalent wavevectors together. The modes nearest Γ also stand for the longer waves that the mesh misses, so their shares, and those of the lowest frequencies, depend on the mesh.", "Tunnelling between branches is in the conductivity, and is left out of the shares of the heat and of the medians.", "An element's sites are numbered in the order in which the structure lists them.", "Wavevectors q are in the reciprocal axes of the conventional cell."], "caution": "Some of these results are doubtful; see the notes after them.", "structure": {"cell": {"a": 10.618}, "sites": [["Ca", "16e", 0.1467, 0.1467, 0.1467], ["Ca", "16e", 0.6078, 0.6078, 0.6078], ["N", "16e", 0.3759, 0.3759, 0.3759], ["Se", "4a", 0, 0, 0]], "relaxed_in": "r²SCAN", "starting_structure": "a calculated one from the Alexandria database"}, "values": {"conductivity_W_per_m_K": 1.9, "isotopically_pure_conductivity_W_per_m_K": 1.9, "conductivity_in_100_nm_grains_W_per_m_K": 1.4, "frequency_below_which_heat_is_carried_in_100_nm_grains_cm-1": {"50%": 47, "90%": 173}, "percent_of_heat_by_the_lowest_three_branches_in_100_nm_grains": 77, "lattice_thermal_diffusivity_mm2_per_s": 1.2, "isochoric_heat_capacity_MJ_per_m3_K": 1.59, "heat_carriers": {"median_free_path_nm": 24, "median_speed_km_per_s": 2.8, "median_lifetime_ps": 8.2, "percent_of_heat_capacity_that_carries_half_the_heat": 0.57}, "frequency_below_which_heat_is_carried_cm-1": {"50%": 35, "90%": 127}, "percent_of_heat_by_frequency_cm-1": {"0 to 25": 11, "25 to 50": 54, "50 to 75": 16, "75 to 100": 4, "100 to 125": 4, "125 to 150": 2, "150 to 175": 1, "175 to 200": 1, "200 to 225": 1, "over 225": 5}, "percent_of_heat_by_branch": {"1": 19, "2": 27, "3": 39, "4": 1, "5": 3, "6": 1, "7 to 39": 11}, "modes_that_carry_the_most_heat": [{"branch": 3, "at": "q = (1/9, 1/9, 1/9)", "equivalent_wavevectors": 8, "frequency_cm-1": 35, "speed_km_per_s": 5.7, "lifetime_ps": 28, "percent_of_heat": 15.7}, {"branch": 3, "at": "q = (2/9, 0, 0)", "equivalent_wavevectors": 6, "frequency_cm-1": 34, "speed_km_per_s": 4.8, "lifetime_ps": 37, "percent_of_heat": 10.3}, {"branch": 1, "at": "q = (1/3, 1/9, 1/9)", "equivalent_wavevectors": 24, "frequency_cm-1": 28, "speed_km_per_s": 3.0, "lifetime_ps": 13, "percent_of_heat": 4.4}, {"branch": 3, "at": "q = (1/3, 1/9, 1/9)", "equivalent_wavevectors": 24, "frequency_cm-1": 59, "speed_km_per_s": 4.5, "lifetime_ps": 4.9, "percent_of_heat": 3.6}, {"branch": 2, "at": "q = (2/9, 2/9, 0)", "equivalent_wavevectors": 12, "frequency_cm-1": 32, "speed_km_per_s": 3.2, "lifetime_ps": 17, "percent_of_heat": 3.5}, {"branch": 2, "at": "q = (1/3, 1/3, 1/9)", "equivalent_wavevectors": 24, "frequency_cm-1": 42, "speed_km_per_s": 3.6, "lifetime_ps": 6.5, "percent_of_heat": 2.8}, {"branch": 2, "at": "q = (1/9, 1/9, 1/9)", "equivalent_wavevectors": 8, "frequency_cm-1": 13, "speed_km_per_s": 2.0, "lifetime_ps": 36, "percent_of_heat": 2.5}, {"branch": 1, "at": "q = (1/9, 1/9, 1/9)", "equivalent_wavevectors": 8, "frequency_cm-1": 13, "speed_km_per_s": 2.0, "lifetime_ps": 36, "percent_of_heat": 2.5}], "heat_capacity_weighted_anharmonic_linewidth_percent_of_frequency": 4.3, "cubic_forces_at_classical_thermal_displacements_percent_of_harmonic": 20, "four_phonon_percent_of_heat_carrying_phonons_scattering": 6, "tunnelling_percent_of_conductivity": 17}, "ground_state": {"method": "r²SCAN", "program": "dft", "energy_above_hull_meV_per_atom": 82, "magnetic_order": "none"}, "notes_on_the_results": {"notes": ["The conductivity would be 5% higher without four-phonon scattering, and unchanged in the relaxation-time approximation.", "Our own correction for the longest sound waves, which phono3py's mesh samples poorly, gives 14% of the conductivity.", "The grains' walls are taken to scatter every phonon. The conductivity in grains includes 0.31 W/(m K) of tunnelling, which was calculated again with the walls' scattering added to the modes' widths.", "Tunnelling isn't calculated again for the mean values without four-phonon scattering and with one isotope of each element, but is held at 0.31 W/(m K).", "By the fitted force constants, the lowest optical mode at Γ is 93 cm⁻¹, with 61% of its kinetic energy on Se and 36% on Ca (20% on Ca2 and 16% on Ca1); and the lowest mode of the waves that double the cell, at L, is 38 cm⁻¹, moving the atoms mostly across the wavevector, with 58% of its kinetic energy on Ca (37% on Ca1 and 21% on Ca2) and 34% on Se. Under 40 cm⁻¹ the fit can be off by tens of cm⁻¹, and can hide a weak instability. A mode can be low because its atoms are heavy, so these shares needn't show which atom is held most loosely.", "At 300 K its phonons are strongly damped. Heat then also shifts their frequencies, which is left out, and can change the value by a third or more.", "A separate calculation of its harmonic spectrum, by frozen waves, found no imaginary mode at its own wavevectors.", "The remaining notes are on the crystal's structure and ground state.", "At its size, the gap in r²SCAN is typically 20 to 40% too narrow, by our tests, and can be under half the real one."]}, "run_times": {"this_property": ["Drawing of randomly displaced supercells: 1 s on 4 vCPUs (AMD EPYC).", "r²SCAN single point, 64 runs: from 8 s (39 atoms, 9 k-points) to 38 s (65 atoms, 12 k-points) on 16 vCPUs, summing to 18 min.", "r²SCAN DFPT permittivity and Born charges with their ground state (13 atoms, 4×4×4 k-mesh, further k-points of its own for the field's response): 16 s on 16 vCPUs (AMD EPYC).", "phono3py and FourPhonon, phonon Boltzmann transport with three-phonon scattering and randomly sampled four-phonon processes, after a fit of force constants to given forces (13 atoms, 729 three-phonon q-points): 76 s on 16 vCPUs (AMD EPYC).", "Together these used 5.2 vCPU-hours."]}}